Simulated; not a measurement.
{"title": "First ligand exchange, on α-cristobalite SiO₂(101) with 4.9 single silanols per nm²: Mn(MeCp)(CO)₃ binds at O–H and loses MeCp as MeCpH", "sort": "first ligand exchange", "process": "Steps of this sort occur in a precursor's half-cycle of atomic layer deposition. These molecules and this surface are one of many combinations that were calculated for comparison, and need not be a working process.", "equation": "O–H* + Mn(MeCp)(CO)₃ → O–Mn(CO)₃* + MeCpH", "notation": "A star marks what is bound to the surface. MeCp is methylcyclopentadienyl and CO is carbonyl.", "surface": "α-cristobalite SiO₂(101) with 4.9 single silanols per nm²", "molecules": ["Mn(MeCp)(CO)₃, tricarbonyl(methylcyclopentadienyl)manganese", "MeCpH, 1-methylcyclopentadiene"], "method": {"slab": "The slab was cut from the bulk crystal, with two sheets of tetrahedra. Its lowest layers are held at the bulk's places, and their cut bonds are capped with H. Its top was annealed with the learned potential PET-MAD-S 1.6, and r²SCAN+rVV10 then chose among several forms. The cell has r²SCAN+rVV10's own lattice constants. For this record DFT relaxed all but the 40 held atoms of the slab's 112 (Si₃₂H₁₆O₆₄), in a periodic cell of 12.86 by 12.86 Å at 99° (1.63 nm²) that is 27.5 Å high.", "dft": "Plane-wave PAW DFT in our DFT code, with a cutoff of 540 eV (around which the plane waves fade out), the Γ point alone, Gaussian smearing of 0.01 eV and a dipole correction. Each gas is one molecule in a box, at the same cutoff. Structures were converged on r²SCAN+rVV10's own forces, to 0.03 eV/Å unless a doubt says otherwise, by our optimiser, in which a learned potential only chooses the next point. Each energy is then a single point with a search for lower electronic states, magnetic ones included. The values in HSE06-D3(BJ), rev-vdW-DF2, RPBE and ωB97M-V are such single points on r²SCAN+rVV10's structures, and not those methods' own minima or saddles. RPBE has no dispersion term, so can put a state that dispersion binds, as it does a large adsorbed molecule, far too high.", "search": "Paths were searched with the potential PET-MAD (PET-MAD-S 1.6, learned from r²SCAN without spin), with D3(BJ) added. From 16 choices of reacting atoms it relaxed 268 poses with the bonds half made, tried to climb from 33 of them to saddles, and drove the bonds from 20 other starts, and found 37 paths, repeats included. The choices were of these sorts: at an OH bonded to one Si, with that group's own hydrogen; at an OH bonded to one Si, with the proton of a neighbour, an OH bonded to one Si; at an OH bonded to one Si, with that group's own hydrogen, from a start that also touches an OH bonded to one Si. A second learned potential made 178 further searches for saddles and relaxed 200 poses of the adsorbed gas. 9 of the lowest paths were then tried in DFT. The record gives one that runs downhill from the gas if there is one, and otherwise the lowest, preferring those without side reactions. Each saddle has a negative curvature in DFT, and was followed down on both sides. A lower path, or another reaction altogether, may exist. Any barrier between the gas and the path's start wasn't searched for in DFT.", "zero_point_terms": "They are harmonic, from the vibrations of 17 atoms at and around the reacting bonds, with all the others held. Each is for r²SCAN+rVV10's own states, and needn't suit a method whose value is between others. None is given for a value whose free molecule isn't wholly among those atoms.", "warnings": "The optimiser's points go through the program's interface for dynamics, which can warn of a trajectory's energy whenever the search jumps to an unrelated structure. A real change of electronic state at a given structure shows against its single point, and is then listed as a doubt."}, "known_errors": ["This sort of step missed our check against measurements. Against 4 measured apparent activation energies, of silanes with silica's OH and of water with Al–CH₃, with zero-point terms added, r²SCAN+rVV10 was off by 0.27 eV on average (31% of their mean size), and too low in 2. On the same structures the error was 0.26 eV (30%) in HSE06-D3(BJ), 0.28 eV (33%) in rev-vdW-DF2, 0.48 eV (56%) in RPBE. Of 5 differences over 0.3 eV between those cases, r²SCAN+rVV10 had the right sign in 3, and was off by 0.45 eV (55%) on average. One reference was measured in supercritical CO₂, and one is our slope through two measured rates. No barrier of a metal precursor, or on a nitride, was checked. As a rough test of energies, one molecule's ligand exchanges in r²SCAN+rVV10 released this share of a whole cycle's measured heat, which includes the film's condensation: 72% for Al₂O₃.", "In 97 random steps of this kind, searched with one potential, a second search with twice the tries found a path more than 0.1 eV lower, or one with no barrier, in 16, where barriers averaged 0.9 eV. Three slower ones hadn't ended, and neither search can find a mechanism that wasn't among its routes.", "On our structures, mostly of non-metals, VASP's single points repeated 133 of r²SCAN+rVV10's barriers to 0.008 eV on average (1% of their mean size), and 159 reaction energies to 0.012 eV (1%). A finer k-mesh moved such values by under 0.01 eV on average (under 1%), and by 0.17 eV at most.", "Energies are electronic ones, extrapolated to no smearing, with no zero-point, thermal or entropy terms and no spin–orbit coupling. They hold for this slab and coverage, and the slab's size wasn't varied for this case."], "doubts": ["Some of these results are doubtful; see the notes after them."], "reacting_bonds": {"site_and_mechanism": "at an OH bonded to one Si, with that group's own hydrogen", "bonds_to_form": ["H109–C117", "Mn113–O105"], "bonds_to_break": ["O105–H109"], "bonds_free_to_break_or_stay": ["Mn113–C114", "Mn113–C115", "Mn113–C117", "Mn113–C118", "Mn113–C119"]}, "outcome": "One saddle was found on the path. The path's largest rise is from the adsorbed complex to the products apart.", "values": [{"quantity": "barrier", "definition": "The energy of the saddle less that of the adsorbed complex. The path itself starts 0.25 eV above the latter, and no barrier between those two was calculated.", "eV": {"r²SCAN+rVV10": 2.18, "HSE06-D3(BJ)": 2.19, "rev-vdW-DF2": 2.15, "RPBE": 2.37, "ωB97M-V": 2.4}, "agreement": "The slab's 4 methods with dispersion span 0.25 eV, or 11% of r²SCAN+rVV10's value.", "zero_point_term_to_add_eV": {"r²SCAN+rVV10": -0.16}}, {"quantity": "saddle's energy from the gas", "definition": "The energy of the saddle less that of the reactants apart. It's negative where the saddle lies below the gas's level.", "eV": {"r²SCAN+rVV10": 1.38, "HSE06-D3(BJ)": 1.37, "rev-vdW-DF2": 1.45, "RPBE": 2.57, "ωB97M-V": 1.62}, "agreement": "The slab's 4 methods with dispersion agree on the sign, and span 0.25 eV, or 18% of r²SCAN+rVV10's value. RPBE, without dispersion, has the same sign as r²SCAN+rVV10."}, {"quantity": "reverse barrier", "definition": "The energy of the saddle less that of the path's end.", "eV": {"r²SCAN+rVV10": 0.45, "HSE06-D3(BJ)": 0.34, "rev-vdW-DF2": 0.46, "RPBE": 0.39, "ωB97M-V": 0.7}, "agreement": "The slab's 4 methods with dispersion span 0.36 eV, or 80% of r²SCAN+rVV10's value.", "zero_point_term_to_add_eV": {"r²SCAN+rVV10": -0.14}}, {"quantity": "largest rise", "definition": "Each method's own largest rise from one state to a later one, between the reactants and the products, among the states that it calculated. In r²SCAN+rVV10 it's from the adsorbed complex to the products apart.", "eV": {"r²SCAN+rVV10": 2.55, "HSE06-D3(BJ)": 2.45, "rev-vdW-DF2": 2.48, "RPBE": 2.57, "ωB97M-V": 2.44}, "agreement": "The slab's 4 methods with dispersion span 0.11 eV, or 4% of r²SCAN+rVV10's value.", "zero_point_term_to_add_eV": {"r²SCAN+rVV10": -0.11}}, {"quantity": "adsorption energy", "definition": "The energy of the adsorbed complex less that of the reactants apart. It's negative where the gas binds, before it reacts. Only places near the reacting sites were searched.", "eV": {"r²SCAN+rVV10": -0.81, "HSE06-D3(BJ)": -0.83, "rev-vdW-DF2": -0.7, "RPBE": 0.2, "ωB97M-V": -0.78}, "agreement": "The slab's 4 methods with dispersion agree on the sign, and span 0.13 eV, or 16% of r²SCAN+rVV10's value. RPBE, without dispersion, has the opposite sign to r²SCAN+rVV10."}, {"quantity": "reaction energy", "definition": "The energy of the products apart less that of the reactants apart. It's negative where the step releases energy. The surface after was relaxed from this path's end, and may not be in its lowest form.", "eV": {"r²SCAN+rVV10": 1.74, "HSE06-D3(BJ)": 1.63, "rev-vdW-DF2": 1.78, "RPBE": 1.91, "ωB97M-V": 1.66}, "agreement": "The slab's 4 methods with dispersion agree on the sign, and span 0.15 eV, or 9% of r²SCAN+rVV10's value. RPBE, without dispersion, has the same sign as r²SCAN+rVV10."}, {"quantity": "reaction energy before anything leaves", "definition": "The energy of the path's end less that of the reactants apart.", "eV": {"r²SCAN+rVV10": 0.93, "HSE06-D3(BJ)": 1.03, "rev-vdW-DF2": 1.0, "RPBE": 2.17, "ωB97M-V": 0.91}, "agreement": "The slab's 4 methods with dispersion agree on the sign, and span 0.12 eV, or 13% of r²SCAN+rVV10's value. RPBE, without dispersion, has the same sign as r²SCAN+rVV10."}, {"quantity": "desorption energy of what leaves", "definition": "The energy of the products apart less that of the path's end. It includes the surface's relaxation afterwards, and no barrier to it was searched for.", "eV": {"r²SCAN+rVV10": 0.81, "HSE06-D3(BJ)": 0.6, "rev-vdW-DF2": 0.78, "RPBE": -0.26, "ωB97M-V": 0.75}, "agreement": "The slab's 4 methods with dispersion agree on the sign, and span 0.21 eV, or 26% of r²SCAN+rVV10's value. RPBE, without dispersion, has the opposite sign to r²SCAN+rVV10.", "zero_point_term_to_add_eV": {"r²SCAN+rVV10": -0.09}}], "rate_constants": {"about": "log₁₀ of rates in s⁻¹ over one saddle at one site, by harmonic transition-state theory. Each takes its method's energies, and r²SCAN+rVV10's quantum vibrations of the atoms that the zero-point terms cover, with those under 50 cm⁻¹ raised to that. The spread is that of the methods with dispersion. It isn't the whole error, since tunnelling, other paths, anharmonic motion and the other atoms' entropy are left out. None is given where a barrier is too low for the theory, or from a molecule that the method binds by under 3kT. They haven't been checked against measurements, and aren't rates of growth or etching.", "tables": [{"of": "From the adsorbed complex over the saddle. The molecule can desorb instead, so this doesn't rank gases by how readily they react. The products lie above this saddle, so the whole step can be far slower.", "rates": [{"celsius": 100, "log10_per_second": {"r²SCAN+rVV10": -14.1, "HSE06-D3(BJ)": -14.3, "rev-vdW-DF2": -13.6, "RPBE": null, "ωB97M-V": -17.0}, "spread_in_decades": 3.4}, {"celsius": 200, "log10_per_second": {"r²SCAN+rVV10": -8.3, "HSE06-D3(BJ)": -8.4, "rev-vdW-DF2": -7.9, "RPBE": null, "ωB97M-V": -10.6}, "spread_in_decades": 2.7}, {"celsius": 300, "log10_per_second": {"r²SCAN+rVV10": -4.5, "HSE06-D3(BJ)": -4.6, "rev-vdW-DF2": -4.2, "RPBE": null, "ωB97M-V": -6.4}, "spread_in_decades": 2.2}, {"celsius": 400, "log10_per_second": {"r²SCAN+rVV10": -1.8, "HSE06-D3(BJ)": -1.9, "rev-vdW-DF2": -1.6, "RPBE": null, "ωB97M-V": -3.4}, "spread_in_decades": 1.8}]}, {"of": "Backwards from the path's end over the saddle. The molecule can desorb instead, so this doesn't rank gases by how readily they react.", "rates": [{"celsius": 100, "log10_per_second": {"r²SCAN+rVV10": 8.9, "HSE06-D3(BJ)": 10.4, "rev-vdW-DF2": 8.8, "RPBE": null, "ωB97M-V": 5.5}, "spread_in_decades": 4.9}, {"celsius": 200, "log10_per_second": {"r²SCAN+rVV10": 9.9, "HSE06-D3(BJ)": 11.1, "rev-vdW-DF2": 9.8, "RPBE": null, "ωB97M-V": 7.2}, "spread_in_decades": 3.9}, {"celsius": 300, "log10_per_second": {"r²SCAN+rVV10": 10.5, "HSE06-D3(BJ)": 11.5, "rev-vdW-DF2": 10.4, "RPBE": null, "ωB97M-V": 8.3}, "spread_in_decades": 3.2}, {"celsius": 400, "log10_per_second": {"r²SCAN+rVV10": 10.9, "HSE06-D3(BJ)": 11.8, "rev-vdW-DF2": 10.9, "RPBE": null, "ωB97M-V": 9.0}, "spread_in_decades": 2.8}]}]}, "notes": ["Where two minima follow each other on the path, the saddle between them wasn't located. They can differ in conformation or in bonding.", "A separate search over sites and conformers found no product of this equation alone that lies more than 0.05 eV below this path's.", "HSE06-D3(BJ)'s values are less sure, since the program warned of the saddle (dispersion reference change)."], "states": {"about": "All of these are r²SCAN+rVV10's, unless a key names another method. An atom's number is its place in the cell, and a bonded neighbour is any atom within about 1.3 times the sum of the covalent radii, which at a saddle can be a mere contact. Energies count from the surface before the step, with any arriving gas far away. An imaginary wavenumber is from DFT's curvature along a direction that the optimiser's model gave, so its size is a lower limit. Stiff vibrations are the harmonic ones above 1300 cm⁻¹, of the atoms around the reacting bonds alone. A slab's gap and edges are those of the whole thin slab at its k-points, surface states and underside included, so they aren't the material's own. Where a molecule has no bound empty level, its LUMO is a state of its box. The dipole is the whole cell's, and is positive where its positive end is on top.", "in_order": [{"state": "the surface before the step", "is": "a minimum", "lengths_Å": {"O105–H109": 0.96}, "stiff_vibrations_per_cm": [3799], "bonded_neighbours_Å": {"O105": "H109 0.96, Si81 1.63", "H109": "O105 0.96"}, "bader_charges_e": {"O105": -1.45, "H109": 0.62}, "gap_eV": {"r²SCAN+rVV10": 6.72, "HSE06-D3(BJ)": 7.77}, "band_edges_from_the_vacuum_eV": {"r²SCAN+rVV10": {"highest_filled": -8.31, "lowest_empty": -1.59}, "HSE06-D3(BJ)": {"highest_filled": -9.17, "lowest_empty": -1.4}}, "dipole_e_Å": -0.08}, {"state": "the arriving gas", "is": "a molecule of MnC₉H₇O₃", "lengths_Å": {"Mn113–C114": 2.14, "Mn113–C115": 2.16, "Mn113–C117": 2.14, "Mn113–C118": 2.14, "Mn113–C119": 2.14}, "bonded_neighbours_Å": {"Mn113": "8 C at 1.77 to 2.16", "C114": "H120 1.08, C115 1.42, C119 1.43, Mn113 2.14", "C115": "C117 1.42, C114 1.42, C116 1.49, Mn113 2.16", "C117": "H124 1.08, C115 1.42, C118 1.43, Mn113 2.14", "C118": "H125 1.08, C119 1.41, C117 1.43, Mn113 2.14", "C119": "H126 1.08, C118 1.41, C114 1.43, Mn113 2.14"}, "bader_charges_e": {"Mn113": 1.03, "C114": -0.13, "C115": -0.08, "C117": -0.13, "C118": -0.11, "C119": -0.11}, "homo_lumo_gap_eV": {"r²SCAN+rVV10": 4.21, "HSE06-D3(BJ)": 5.51}}, {"state": "the adsorbed complex", "is": "a minimum off the path, the lowest that was found with the gas whole, which may lie at another site", "energy_eV": -0.81, "lengths_Å": {"Mn113–C114": 2.14, "Mn113–C115": 2.17, "Mn113–C117": 2.15, "Mn113–C118": 2.14, "Mn113–C119": 2.13, "O130–H104": 2.03, "Mn113–H102": 2.63}, "bonded_neighbours_Å": {"H102": "O98 0.97", "H104": "O100 0.96", "Mn113": "8 C at 1.77 to 2.17", "C114": "H120 1.08, C115 1.42, C119 1.43, Mn113 2.14", "C115": "C114 1.42, C117 1.43, C116 1.49, Mn113 2.17", "C117": "H124 1.08, C115 1.43, C118 1.43, Mn113 2.15", "C118": "H125 1.08, C119 1.41, C117 1.43, Mn113 2.14", "C119": "H126 1.08, C118 1.41, C114 1.43, Mn113 2.13", "O130": "C129 1.16"}, "bader_charges_e": {"H102": 0.6, "H104": 0.64, "Mn113": 1.02, "C114": -0.13, "C115": -0.08, "C117": -0.15, "C118": -0.11, "C119": -0.11, "O130": -1.22, "sum over the atoms from the gas": 0.04}, "gap_eV": {"r²SCAN+rVV10": 4.27, "HSE06-D3(BJ)": 5.52}, "dipole_e_Å": 0.15}, {"state": "the path's start", "is": "a minimum", "energy_eV": -0.56, "lengths_Å": {"H109–C117": 3.27, "Mn113–O105": 3.64, "O105–H109": 0.96, "Mn113–C114": 2.14, "Mn113–C115": 2.17, "Mn113–C117": 2.15, "Mn113–C118": 2.14, "Mn113–C119": 2.14}}, {"state": "intermediate 1", "is": "a minimum", "energy_eV": 1.06, "lengths_Å": {"H109–C117": 1.82, "Mn113–O105": 2.15, "O105–H109": 1.0, "Mn113–C114": 2.26, "Mn113–C115": 2.99, "Mn113–C117": 3.32, "Mn113–C118": 2.92, "Mn113–C119": 2.23}}, {"state": "the saddle", "is": "a saddle", "energy_eV": 1.38, "lengths_Å": {"H109–C117": 1.28, "Mn113–O105": 2.01, "O105–H109": 1.34, "Mn113–C114": 2.36, "Mn113–C115": 2.95, "Mn113–C117": 3.15, "Mn113–C118": 2.84, "Mn113–C119": 2.32}, "angles_deg": {"O105–H109–C117": 158, "Mn113–C117–H109": 51, "H109–O105–Mn113": 97, "C114–Mn113–O105": 96, "C115–Mn113–O105": 69, "C117–Mn113–O105": 55, "C118–Mn113–O105": 72, "C119–Mn113–O105": 100}, "imaginary_wavenumber_per_cm": 782, "bonded_neighbours_Å": {"O105": "Si81 1.61, Mn113 2.01", "H109": "C117 1.28", "Mn113": "C127 1.75, C131 1.77, C129 1.77, C119 2.32, C114 2.36, O105 2.01", "C114": "H120 1.08, C115 1.39, C119 1.45, Mn113 2.36", "C115": "C114 1.39, C117 1.45, C116 1.48", "C117": "H124 1.08, H109 1.28, C118 1.45, C115 1.45", "C118": "H125 1.08, C119 1.38, C117 1.45", "C119": "H126 1.08, C118 1.38, C114 1.45, Mn113 2.32"}, "bader_charges_e": {"O105": -1.45, "H109": 0.39, "Mn113": 1.17, "C114": -0.15, "C115": -0.01, "C117": -0.17, "C118": -0.06, "C119": -0.15}, "gap_eV": {"r²SCAN+rVV10": 2.52, "HSE06-D3(BJ)": 3.68}, "dipole_e_Å": 0.17}, {"state": "the path's end", "is": "a minimum", "energy_eV": 0.93, "lengths_Å": {"H109–C117": 1.09, "Mn113–O105": 2.07, "O105–H109": 2.2, "Mn113–C114": 2.28, "Mn113–C115": 2.55, "Mn113–C117": 2.83, "Mn113–C118": 2.36, "Mn113–C119": 2.19}, "bonded_neighbours_Å": {"O105": "Si81 1.58, Mn113 2.07", "H109": "C117 1.09", "Mn113": "C131 1.78, C127 1.78, C129 1.78, C119 2.19, C114 2.28, C118 2.36, O105 2.07", "C114": "H120 1.08, C115 1.38, C119 1.46, Mn113 2.28", "C115": "C114 1.38, C116 1.48, C117 1.50", "C117": "H109 1.09, H124 1.10, C118 1.50, C115 1.50", "C118": "H125 1.08, C119 1.38, C117 1.50, Mn113 2.36", "C119": "H126 1.08, C118 1.38, C114 1.46, Mn113 2.19"}, "bader_charges_e": {"O105": -1.5, "H109": 0.1, "Mn113": 1.17, "C114": -0.12, "C115": -0.06, "C117": 0.04, "C118": -0.09, "C119": -0.12}, "gap_eV": {"r²SCAN+rVV10": 2.9, "HSE06-D3(BJ)": 4.21}, "dipole_e_Å": 0.65}, {"state": "the surface after the step", "is": "a minimum", "lengths_Å": {"Mn113–O105": 1.82}, "bonded_neighbours_Å": {"O105": "Si81 1.59, Mn113 1.82", "Mn113": "C127 1.75, C129 1.76, C131 1.77, O105 1.82"}, "bader_charges_e": {"O105": -1.47, "Mn113": 1.27}, "gap_eV": {"r²SCAN+rVV10": 2.63, "HSE06-D3(BJ)": 4.18}, "band_edges_from_the_vacuum_eV": {"r²SCAN+rVV10": {"highest_filled": -6.3, "lowest_empty": -3.67}, "HSE06-D3(BJ)": {"highest_filled": -7.03, "lowest_empty": -2.85}}, "dipole_e_Å": -0.16}, {"state": "the leaving gas", "is": "a molecule of C₆H₈", "lengths_Å": {"H109–C117": 1.1}, "bonded_neighbours_Å": {"H109": "C117 1.10", "C114": "H120 1.08, C115 1.35, C119 1.46", "C115": "C114 1.35, C116 1.49, C117 1.50", "C117": "H109 1.10, H124 1.10, C118 1.50, C115 1.50", "C118": "H125 1.08, C119 1.35, C117 1.50", "C119": "H126 1.08, C118 1.35, C114 1.46"}, "bader_charges_e": {"H109": 0.02, "C114": -0.04, "C115": -0.03, "C117": 0.01, "C118": -0.05, "C119": -0.04}, "homo_lumo_gap_eV": {"r²SCAN+rVV10": 3.97, "HSE06-D3(BJ)": 4.78}}]}, "structures": {"about": "Positions in Å of the reacting groups and the atoms that hold them, with the vacuum along +z. The slab is periodic in its plane, so two bonded atoms may be printed a cell apart. The minima and saddles are r²SCAN+rVV10's.", "the path's start": "Si81 5.07 12.27 12.74; O105 4.98 11.52 14.18; H109 4.63 10.63 14.18; Mn113 3.94 11.60 17.67; C114 5.53 12.40 18.86; C115 6.00 12.26 17.52; C116 6.56 13.33 16.65; C117 5.90 10.88 17.19; C118 5.39 10.17 18.32; C119 5.16 11.12 19.35; H120 5.47 13.33 19.40; H121 7.64 13.42 16.83; H122 6.42 13.10 15.60; H123 6.11 14.30 16.87; H124 6.18 10.45 16.23; H125 5.20 9.11 18.37; H126 4.76 10.90 20.33; C127 3.46 12.89 16.56; O128 3.16 13.73 15.82; C129 3.04 10.43 16.71; O130 2.45 9.68 16.05; C131 2.56 11.91 18.74; O132 1.69 12.12 19.46", "the saddle": "Si81 5.09 12.30 12.83; O105 5.23 11.64 14.28; H109 6.53 11.70 14.60; Mn113 4.55 11.38 16.16; C114 6.41 12.35 17.25; C115 7.09 12.87 16.15; C116 7.24 14.30 15.79; C117 7.57 11.76 15.35; C118 7.27 10.56 16.11; C119 6.55 10.91 17.24; H120 6.01 12.94 18.06; H121 8.26 14.51 15.46; H122 6.57 14.56 14.96; H123 6.99 14.95 16.63; H124 8.40 11.84 14.66; H125 7.55 9.56 15.81; H126 6.30 10.24 18.04; C127 3.30 12.59 15.97; O128 2.48 13.40 15.93; C129 3.44 10.09 15.68; O130 2.66 9.27 15.45; C131 3.98 11.14 17.82; O132 3.57 10.99 18.89", "the path's end": "Si81 5.08 12.17 12.83; O105 5.07 11.33 14.17; H109 7.26 11.28 14.31; Mn113 4.82 11.41 16.22; C114 6.69 12.00 17.40; C115 7.17 12.42 16.18; C116 7.52 13.80 15.79; C117 7.51 11.20 15.36; C118 6.79 10.11 16.11; C119 6.48 10.56 17.37; H120 6.52 12.64 18.26; H121 8.57 13.85 15.48; H122 6.93 14.12 14.93; H123 7.36 14.51 16.61; H124 8.59 11.02 15.42; H125 6.73 9.09 15.76; H126 6.19 9.96 18.22; C127 3.80 12.82 15.83; O128 3.17 13.75 15.61; C129 3.54 10.21 15.90; O130 2.69 9.46 15.75; C131 4.16 11.49 17.87; O132 3.67 11.55 18.91"}, "notes_on_the_results": {"doubts": ["Intermediate 1 lies 1.62 eV above the path's start. No path up to it was converged, so a higher saddle may lie there."]}, "run_times": ["search for the step's paths with the learned potential PET-MAD and D3(BJ) (132 atoms): 5,447 s on 16 vCPUs (Intel Xeon).", "first guesses at the step's saddles with the learned potential PET-MAD and D3(BJ) (132 atoms): 732 s on 16 vCPUs (AMD EPYC).", "searches for saddles and their ends with a learned potential, and not DFT, 3 runs (132 atoms): 23 to 274 s each on one shared H100.", "turning groups about their bonds, with no energies: 3 s on 4 vCPUs (Intel Xeon).", "relaxations with a learned potential, and not DFT, 2 runs (118 to 132 atoms): 24 to 37 s each on one shared H100.", "checks of the proposed structures with the learned potential PET-MAD and D3(BJ), 2 runs (132 atoms): 96 to 428 s each on 8 vCPUs (AMD EPYC).", "r²SCAN+rVV10 relaxation in our DFT code, with the learned potential PET-MAD choosing the steps, 10 runs (112 to 132 atoms): 40 to 607 s each on 16 vCPUs (AMD EPYC, Intel Xeon).", "r²SCAN+rVV10 single point in our DFT code, with a search for lower electronic states, 14 runs (112 to 132 atoms): 43 to 417 s each on 16 vCPUs (AMD EPYC, Intel Xeon).", "r²SCAN+rVV10 relaxation of a molecule in our DFT code, with the learned potential PET-MAD choosing the steps, 3 runs (14 to 20 atoms): 22 to 194 s each on 8 vCPUs (AMD EPYC, Intel Xeon).", "r²SCAN+rVV10 single point of a molecule in our DFT code, with a search for lower electronic states, 3 runs (14 to 20 atoms): 41 to 79 s each on 8 vCPUs (AMD EPYC).", "r²SCAN+rVV10 search for saddles and their ends in our DFT code, with the learned potential PET-MAD choosing the steps, 3 runs (132 atoms): 382 to 2,285 s each on 16 vCPUs (AMD EPYC, Intel Xeon).", "search for the lowest product with the learned potential PET-MAD and D3(BJ) (132 atoms): 821 s on 16 vCPUs (AMD EPYC).", "rev-vdW-DF2 single point of a molecule in our DFT code, with a search for lower electronic states, 2 runs (14 to 20 atoms): 32 to 51 s each on 8 vCPUs (AMD EPYC).", "RPBE single point of a molecule in our DFT code, with a search for lower electronic states, 2 runs (14 to 20 atoms): 18 to 31 s each on 8 vCPUs (AMD EPYC).", "HSE06-D3(BJ) single point of a molecule in our DFT code, with a search for lower electronic states (20 atoms): 16 s on one H100.", "ωB97M-V single point of a molecule in our DFT code, with a search for lower electronic states (20 atoms): 30 s on one H100.", "HSE06-D3(BJ) single point of a molecule in our DFT code, with a search for lower electronic states (14 atoms): 42 s on 8 vCPUs (AMD EPYC).", "ωB97M-V single point of a molecule in our DFT code, with a search for lower electronic states (14 atoms): 105 s on 8 vCPUs (AMD EPYC).", "rev-vdW-DF2 single point in our DFT code, with a search for lower electronic states (112 atoms): 34 s on 16 vCPUs (AMD EPYC).", "RPBE single point in our DFT code, with a search for lower electronic states (112 atoms): 29 s on 16 vCPUs (AMD EPYC).", "HSE06-D3(BJ) single point in our DFT code, with a search for lower electronic states (112 atoms): 18 s on one H200.", "ωB97M-V single point in our DFT code, with a search for lower electronic states (112 atoms): 29 s on one H200.", "rev-vdW-DF2 single points on 4 structures in our DFT code, with a search for lower electronic states (132 atoms): 307 s on 16 vCPUs (AMD EPYC).", "RPBE single points on 4 structures in our DFT code, with a search for lower electronic states (132 atoms): 386 s on 16 vCPUs (Intel Xeon).", "HSE06-D3(BJ) single points on 4 structures in our DFT code, with a search for lower electronic states (132 atoms): 99 s on one H100.", "ωB97M-V single points on 4 structures in our DFT code, with a search for lower electronic states (132 atoms): 310 s on one H100.", "r²SCAN+rVV10 force constants by finite differences in our DFT code, 5 runs (112 to 132 atoms): 117 to 1,810 s each on 16 vCPUs (AMD EPYC, Intel Xeon).", "r²SCAN+rVV10 force constants by finite differences in our DFT code, 2 runs (14 to 20 atoms): 406 to 578 s each on 8 vCPUs (AMD EPYC)."]}